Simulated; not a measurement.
{"formula": "SrAgTeF", "space_group": "P4/nmm", "property": "quasiparticle band gap", "method": {"name": "G₀W₀ from r²SCAN with the DFT code's correction for the incomplete basis, without phonons or spin–orbit coupling, but for the values that name the coupling", "program": "The DFT code, with the basis correction from", "known_error": "In our tests on 29 compounds of Ag, G₀W₀ from r²SCAN with the basis correction and the self-energy's diagonal alone missed 16 measured band gaps by 0.2 eV on average (by 7% in the median) and by 0.4 at worst, and was too wide in 4 and too narrow in 12. It lay from 0.27 eV below to 0.70 eV above the 13 measured optical gaps, which excitons can lower, and differed from them by 9% in the median. Spin–orbit coupling was included in those tests."}, "notes": ["For the gap with spin–orbit coupling, each band edge is moved as the coupling moves it in r²SCAN."], "caution": "Some of these results are doubtful; see the notes after them.", "structure": {"origin_choice": 2, "cell": {"a": 4.333, "c": 9.697}, "sites": [["Ag", "2a", 0.75, 0.25, 0], ["Sr", "2c", 0.25, 0.25, 0.3657], ["Te", "2c", 0.25, 0.25, 0.8013], ["F", "2b", 0.75, 0.25, 0.5]], "relaxed_in": "r²SCAN", "starting_structure": "a calculated one from the Materials Project"}, "values": {"band_gap_eV": 2.68, "gap_type": "direct, or nearly so", "valence_top_at": "Γ", "conduction_bottom_at": "Γ", "least_direct_gap_eV": 2.68, "numerical_error_eV": 0.25, "quasiparticle_weight_at_valence_top": 0.79, "quasiparticle_weight_at_conduction_bottom": 0.81, "gap_between_the_same_states_in_r²SCAN_eV": 1.86, "gap_between_the_same_states_with_bare_exchange_eV": 7.9, "band_gap_with_spin_orbit_eV": 2.48, "least_direct_gap_with_spin_orbit_eV": 2.48}, "ground_state": {"method": "r²SCAN", "program": "dft", "energy_above_hull_meV_per_atom": 0, "band_gap_eV": 1.86, "band_gap_with_spin_orbit_eV": 1.65, "magnetic_order": "none"}, "notes_on_the_results": {"notes": ["Other k-points, in another valley or along a flat band, lie so near an edge in energy that whether the gap is direct is too close to tell. Taken at face value, the valence band is about as high at Z as at Γ.", "On 36 k-points, with the screening and the empty bands cut off at 100 eV, G₀W₀'s gap is an unconverged 2.43 eV between the final edge states. Extrapolating the mesh, from 16 and 36 points, changes that by +0.02 eV. The DFT code's own correction for the incomplete basis, taken from two further runs on that finer mesh, one without it and one with it and with the program's own choice of bands and screening cutoff, changes it by +0.23 eV. The numerical error is about ±0.25 eV, mostly from the basis. The basis's share of that error isn't measured for this crystal, but is taken as 40% of the correction, and at least 0.25 eV.", "The compact d levels of Ag converge very slowly with the basis in GW, so where they form a band edge, the gap rests on the DFT code's correction for that basis, and may be off by a few tenths of an eV.", "As is usual, this G₀W₀ takes only the self-energy's diagonal, and linearises the quasiparticle equation. The weights Z are from the runs without the basis correction.", "The DFT code gives the quasiparticle levels and their correction for the basis, and our own scripts extrapolate them in k-points and interpolate them onto a denser mesh of k-points."]}, "run_times": {"this_property": ["G₀W₀@r²SCAN quasiparticle energies with their ground state, 2 runs (8 atoms, 465 bands, 100 eV screening cutoff): 14 s (16 k-points) and 24 s (36 k-points) on 4 vCPUs (AMD EPYC).", "r²SCAN single point with band energies (8 atoms, 64 k-points, bands at 10 k-points): 7 s on 4 vCPUs (AMD EPYC).", "G₀W₀@r²SCAN quasiparticle energies without the basis correction, with their ground state (8 atoms, 36 k-points, 465 bands, 100 eV screening cutoff): 2.8 min on 4 vCPUs (Intel Xeon).", "G₀W₀@r²SCAN quasiparticle energies with the basis correction, with their ground state (8 atoms, 36 k-points, 296 bands, 100 eV screening cutoff): 2.6 min on 4 vCPUs (Intel Xeon).", "r²SCAN+SOC single point with band energies (8 atoms, 64 k-points, with a search for the band edges over many further k-points): 14 s on 16 vCPUs (AMD EPYC).", "Together these used 29 vCPU-minutes."]}}